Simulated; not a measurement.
{"formula": "La3AgSn2", "space_group": "Pnma", "property": "orbital make-up of the electronic states", "method": {"name": "r²SCAN, with Löwdin's projections of the states", "program": "our DFT code", "known_error": "In our tests on 61 crystals, our DFT code and VASP agreed within 0.05 eV on a centre and 1 point on a share nine times in ten, but another choice of orbitals often changes a share by 10 to 60% of itself, and typically moves a centre by 0.1 eV, or by 0.3 for an early metal's d and 0.7 for a metal's p."}, "notes": ["Our DFT code projects the states on free atoms' orbitals, made orthogonal by Löwdin's method, and our own script averages over energy, so counts and shares are approximate.", "A shell's centre is the mean energy of the middle 80% of its filled states, over all its element's atoms, and its marks are the means around their 10% and 90% points. Its count includes its share of the bonds, so a formally empty shell has one too.", "Energies are from the Fermi level, and states are counted down to −12 eV, or −17 for La 5d, Sn 5s and Sn 5p. A shell may have gaps between its marks, so its centre is a mean and needn't be a level. Weight in a distant band can pull a mark far out, and the centre too.", "Densities of states are of both spins, and are converged to about 5%, except beside narrow peaks and in dips. Those at the Fermi level are averaged over about 0.1 eV, so beside a steep edge they take in its tail.", "The rest of the states lies in shells that aren't named, such as most elements' outer s, or in no orbital, as between the atoms. Most metals' empty p shells aren't projected on, so their neighbours' counts and shares take in part of that weight.", "The d shell of La is wide enough to take in part of the neighbours' states, so its weight in the filled states and at the Fermi level can be too high.", "The f shell of La is empty in the free atom, so its count is mixed in from other states, and its weight in the filled states and at the Fermi level depends much on the projection.", "These states are calculated without spin–orbit coupling, which would split Sn 5p.", "The remaining notes are on the crystal's structure and ground state.", "r²SCAN can give a metal moments that are too large, or that the real one lacks, and can choose the wrong order."], "values": {"filled_shells": {"La 5d": {"electrons_per_atom": 2.1, "centre_eV": -1.69, "lower_mark_eV": -5.6, "upper_mark_eV": -0.3}, "La 4f": {"electrons_per_atom": 0.1, "centre_eV": -1.25, "lower_mark_eV": -4.3, "upper_mark_eV": -0.3}, "Ag 4d": {"electrons_per_atom": 9.7, "centre_eV": -5.31, "lower_mark_eV": -5.7, "upper_mark_eV": -5.0}, "Sn 5s": {"electrons_per_atom": 1.4, "centre_eV": -7.24, "lower_mark_eV": -7.8, "upper_mark_eV": -4.7}, "Sn 5p": {"electrons_per_atom": 3.1, "centre_eV": -1.7, "lower_mark_eV": -3.6, "upper_mark_eV": -0.8}}, "states_at_the_fermi_level_per_eV_per_atom": 0.41, "mean_states_per_eV_per_atom_in_ranges_from_the_fermi_level": {"−1.5 to 0 eV": 0.81, "−0.3 to 0 eV": 0.39, "0 to 0.3 eV": 0.64, "0 to 1.5 eV": 1.01}, "shares_at_the_fermi_level_percent": {"La 5d": 73, "Sn 5p": 10, "La 4f": 6, "Ag 4d": 1, "the rest": 8}, "states_at_the_fermi_level_per_eV_per_atom_of_its_element": {"La 5d": 0.6, "La 4f": 0.051, "Ag 4d": 0.034, "Sn 5s": 0.006, "Sn 5p": 0.13}}, "structure": {"cell": {"a": 12.904, "b": 4.713, "c": 12.439}, "sites": [["La", "4c", 0.0487, 0.25, 0.1252], ["La", "4c", 0.2128, 0.25, 0.806], ["La", "4c", 0.371, 0.25, 0.066], ["Ag", "4c", 0.1273, 0.25, 0.3757], ["Sn", "4c", 0.3104, 0.25, 0.5057], ["Sn", "4c", 0.4833, 0.25, 0.8183]], "relaxed_in": "r²SCAN", "starting_structure": "a calculated one from the Alexandria database"}, "ground_state": {"method": "r²SCAN", "program": "our DFT code", "energy_above_hull_meV_per_atom": 25, "magnetic_order": "ferromagnetic"}, "notes_on_the_results": {"notes": ["Within 1.5 eV of the Fermi level the density of states, per eV and atom and averaged over about 0.1 eV, is highest (2.53) at the upper end of that range. Within 1.5 eV of the Fermi level it is lowest (0.38) at −0.10 eV."]}, "run_times": {"this_property": ["Our DFT code, r²SCAN single point with density of states (24 atoms, 72 k-points, 420-point k-mesh for the density of states, spin-polarised): 26 min on 16 vCPUs (Intel Xeon)."]}}